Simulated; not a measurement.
{"formula": "Ba2CuAs3", "space_group": "Fmmm", "property": "optical response and colour of a metal", "method": {"name": "r²SCAN+rVV10", "program": "dft", "known_error": "In our tests on 21 metals, its reflectance near 633 nm missed the measured one by 4 percentage points in the median, but by 19 to 28 in copper, TiN and AuAl₂, and in an earlier test by 38 in VN."}, "notes": ["The spectrum is that of independent particles, without local fields or spin–orbit coupling. The free electrons' damping isn't calculated, but taken as 0.1 eV. The transitions between bands are smeared by 0.1 eV, and their lifetimes, which would smooth peaks and dips, are left out.", "A reflectance is a flat surface's at normal incidence, and the colour is that of its mirror reflection in daylight. They and ε are means over polarisations. The film is free-standing and has that mean ε, and the sunlight is AM1.5G. The sphere is far smaller than the wavelength, and a value for a range is a mean over photon energy.", "The lowest plasmon is taken as the first energy at which ε₁ rises through zero with an ε₂ under 2, or under 5 if that zero is sharp. The strongest peak of energy loss can lie far higher. Over 8 eV ε₁ often grazes zero, so the plasmon can be many eV wide, and another zero could have counted. Its energy hasn't been tested against measurement."], "values": {"unscreened_plasma_energy_of_free_electrons_eV": 2.35, "least_unscreened_plasma_energy_over_polarisations_eV": 1.29, "polarisation_of_plasmon_and_onset": "along c", "lowest_plasmon_eV": 12.24, "interband_onset_eV": null, "reflectance_percent": {"450 nm": 42, "550 nm": 41, "633 nm": 41, "650 nm": 41}, "permittivity_at_633_nm": {"ε1": 5.9, "ε2": 12}, "interband_ε2": {"0.5 eV": 33, "0.75 eV": 16, "1 eV": 14, "1.25 eV": 8.7, "1.5 eV": 8.2, "2 eV": 11, "3 eV": 9.7, "5 eV": 6.5}, "colour_CIELAB": {"L*": 70, "a*": -2, "b*": -1, "C*": 3}, "sunlight_absorbed_by_an_opaque_piece_percent": 59, "daylight_through_a_10_nm_film_percent": 35, "width_of_hyperbolic_range_eV": 0.0, "absorption_of_a_small_sphere_in_water_um2_per_um3": {"400 to 700 nm": 15, "700 to 1350 nm": 5.9}, "mean_interband_ε2_from_800_to_2500_nm": 15}, "structure": {"cell": {"a": 9.242, "b": 9.448, "c": 14.781}, "sites": [["Ba", "8f", 0.25, 0.25, 0.25], ["Ba", "8g", 0.2248, 0, 0], ["Cu", "8i", 0, 0, 0.3312], ["As", "8i", 0, 0, 0.1744], ["As", "16m", 0, 0.2099, 0.4161]], "relaxed_in": "r²SCAN+rVV10", "starting_structure": "a calculated one from the Alexandria database"}, "ground_state": {"method": "r²SCAN+rVV10", "program": "dft", "energy_above_hull_meV_per_atom": 57, "magnetic_order": "none"}, "notes_on_the_results": {"notes": ["The free electrons' plasma energy is 2.35 eV (1.3 along a, 2.6 along b and 2.8 along c). The plasmon is given for light polarised along c, where the crystal conducts best. That polarisation's ε₁ first rises through zero at 1.30 eV, but with an ε₂ of 7.6 that is too damped to count as a plasmon. The lowest zero that is sharp, or has little loss, is the plasmon at 12.24 eV.", "Up to 8 eV, the mean ε₂ of the transitions between bands has a local peak of 13 at 2.4 eV. For light polarised along c, the ε₂ of the transitions between bands is already over 1 at 0.3 eV, the lowest energy that is looked at, so no onset is given. A clear window, in which it stays under 1 just above the plasmon, is looked for only where the plasmon lies under 5 eV.", "At 633 nm, by axis, ε is 11 + 6.1i along a, 0.77 + 18i along b and 6.5 + 11i along c. Depending on the polarisation, it reflects 32% along a, 51% along b and 38% along c, a contrast of 19 points.", "Between 0.5 and 5 eV, a small sphere of it in water absorbs with its most prominent peak at 1.28 eV, where its cross-section for each volume is 8.6 μm² per μm³ and ε is −0.98 + 7.9i for the polarisation that absorbs most. By 5 eV that cross-section has risen further, to 56. The sphere's plasmon needs ε₁ near −3.5 and a small ε₂.", "From 3.79 eV to 6.55 eV, ε₁ is negative for one polarisation and positive for another, and that is the widest of several such stretches. But to count as hyperbolic it has to be larger in size than ε₂ in both, and no such range is 0.05 eV wide. Within that stretch it comes nearest at 6.26 eV, where ε is 2.0 + 7.5i along a, −0.21 + 4.9i along b and −1.5 + 5.5i along c."]}, "run_times": {"this_property": ["r²SCAN+rVV10 single point with independent-particle optics (12 atoms, 180 k-points, 194 bands, k·p interpolation between the k-points): 55 s on 16 vCPUs (AMD EPYC)."]}}